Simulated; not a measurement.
{"formula": "TaVO4", "space_group": "P2_1/c", "property": "effective masses", "method": {"name": "r²SCAN+U without spin–orbit coupling or phonons, as the bare bands' conductivity masses, averaged over each edge's carriers at 300 K", "program": "The DFT code and BoltzTraP2 26.3.1"}, "notes": ["A carrier's mass is the harmonic mean over directions.", "The distance to the next band is the least at one k-point, among the states within 0.1 eV of the edge.", "The moments are held in their order, which a real crystal may have lost at 300 K. Another order, even of nearly the same energy, can halve or double a heavy mass.", "Values are capped at 50 mₑ. A heavier mass is only rough, and the interpolation's noise can make it far too light.", "These masses can depend strongly on the U, and with the same U two codes differed by a quarter in one of our tests. Real carriers in such a crystal may hop as small polarons, which are left out.", "The remaining notes are on the crystal's structure and ground state.", "In our tests on oxides, the gap in r²SCAN with a U missed measured ones by 0.5 eV on average, and was about as often too wide as too narrow.", "r²SCAN+U can choose the wrong magnetic order, or give one to a crystal that really has none."], "caution": "Some of these results are doubtful; see the notes after them.", "values": {"electron_mass_mₑ": 2.5, "electron_masses_by_direction_mₑ": {"along c": 1.1, "along b": 3.4, "normal to the bc plane": "over 50"}, "electron_density_of_states_mass_mₑ": 3.2, "effective_density_of_conduction_states_at_300_K_per_cm3": 1.5e+20, "distance_to_the_next_conduction_band_of_its_spin_eV": 0.5, "hole_mass_mₑ": 7.0, "hole_masses_by_direction_mₑ": {"at 16° from c": 5.2, "along b": 6.7, "at 16° from the normal to the bc plane": 12}, "hole_density_of_states_mass_mₑ": 9.1, "effective_density_of_valence_states_at_300_K_per_cm3": 6.8e+20, "distance_to_the_next_valence_band_of_its_spin_eV": 0.0}, "structure": {"cell": {"a": 5.603, "b": 4.686, "c": 5.577, "beta": 114.13}, "sites": [["Ta", "2a", 0, 0, 0], ["V", "2d", 0.5, 0, 0.5], ["O", "4e", 0.144, 0.204, 0.3399], ["O", "4e", 0.3417, 0.6963, 0.6444]], "relaxed_in": "r²SCAN+U (U = 1 eV on V)", "starting_structure": "a calculated one from the Alexandria database"}, "ground_state": {"method": "r²SCAN+U", "program": "dft", "energy_above_hull_meV_per_atom": 8, "magnetic_order": "antiferromagnetic"}, "notes_on_the_results": {"notes": ["Electrons: 1.10 mₑ along c, 3.38 along b and 89 normal to the bc plane, with a harmonic mean of 2.46. Their density-of-states mass, with all bands and valleys, is 3.24 mₑ. At the edge's own wavevector, the next band of its spin lies 0.56 eV higher. Among the states within 0.1 eV of the edge, that vertical distance falls to about 0.50 eV.", "The gap of these bands, 1.10 eV, is well under HSE06's, 2.55, but HSE06 can overstate the gaps of such compounds, so either may be the nearer.", "The magnetic cell is twice as large as the crystal's primitive cell. That folds the bands, so the next band can be the same one, brought from another wavevector.", "The remaining notes are on the crystal's structure and ground state.", "The crystal lies 8 meV per atom above another structure of this formula, one from the Materials Project in space group I4_1md."], "on_the_method": {"known_error": "We have no test on magnets or on bands as narrow as its holes', whose masses depend strongly on the functional and the U, and whose real carriers often hop as small polarons."}}, "run_times": {"this_property": ["r²SCAN+U single point with band energies, 6 runs (24 atoms, 144 k-points, spin-polarised): from 25 s (bands at 1 k-point) to 89 s (bands at 320 k-points) on 16 vCPUs (AMD EPYC), summing to 5.5 min.", "BoltzTraP2, band interpolation and Boltzmann transport (24 atoms, 12 bands, 567 irreducible k-points): 7 s on 4 vCPUs (Intel Xeon).", "Together these used 89 vCPU-minutes."]}}